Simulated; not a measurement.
{"material": "amorphous Lu₂O₃ on monolayer WSe₂", "family": "amorphous insulators on monolayer channels", "design": {"channel": "WSe2", "host": "Lu", "guest": null, "share": 0.2, "nitrogen": 0}, "what": "one periodic stack of amorphous Lu₂O₃ and monolayer WSe₂, with two interfaces", "formula": "Lu48W12H8O76Se24", "method": "A stack is periodic, with one perfect trigonal prismatic sheet of 12 formula units between the two faces of a film of the insulator. The film was melted and quenched alone by the learned potential PET-MAD, with every mass set to 25 u, and four hydrogens on each face, which extra anions balance (two H₂O in an oxide). Restraints kept it within 21 Å, the anions apart, and each hydrogen on an anion near its face. That potential, with D3's dispersion, laid the sheet on the film and set the stack's height. Then r²SCAN+rVV10 relaxed its atoms for up to about eight steps at Γ, and r²SCAN at one other k-point lined up the sheet and the film's middle by the potentials at their atoms. The insulator's edges are medians over 6 cells of the glass alone, which PET-MAD quenched and r²SCAN relaxed. They are from PBE0 with 1/ε∞ of exact exchange, in one snapshot of PET-MAD's zero-point and 300 K vibrations. The sheet is cut from the 2H crystal, as r²SCAN+rVV10 relaxes that. Its edges are the free sheet's in HSE06, each moved as spin–orbit coupling moves r²SCAN's. The code is our DFT code, but for the crystal, the spin–orbit shifts and the glass's ε∞, which are VASP's.", "check_against_measurements": {"summary": "This method failed its check, against 20 barriers for holes by photoemission on MoS₂ and WS₂ of one or more layers. A change of insulator was 1.31 eV off (root mean square), where 0.5 was allowed and predicting no change gives 1.28. The values were 1.0 eV off, and the worst, one each of TiO₂ and ZnO, 2.5 eV. Three changes of channel on silica were 0.95 eV off, against 0.57. Six conduction edges by internal photoemission were from 0.4 eV too low to 1.4 eV too high. These figures are from before hydrogen was tethered to the anions in the melt. The channel's gap, which the barrier for electrons subtracts, is unchecked, as are the density, the permittivity and the bonds.", "properties": {}}, "caveats": ["The barriers rest on the dipoles of the film's faces, which the potential and the assumed amount of hydrogen set, and the standard errors leave that out. The potential feels no long-range field, and nothing keeps a film unpolarised. So a stack's barriers are for the film's middle, between faces whose own can differ by 2 eV. An insulator that is grown on a sheet may meet it quite differently, and its screening of the sheet's gap isn't included.", "A stack has a gap if r²SCAN gives it over 0.3 eV at its one k-point. The others are averaged in, and the mean is unsound if they are the majority.", "By our own rule, a cell is partly crystallised if its cations' strongest Bragg peak is over half a perfect crystal's. Glassy ones have 0.15 to 0.4 of it, and some lie between.", "The hybrid's gaps of these glasses can miss those of real films by about 2 eV either way. Silica's is 9.9 eV against a measured 8.9 (Afanas'ev and Stesmans, 2000).", "The quick quench leaves defects in some films, such as molecules of water, or silicon with under four anions."], "this_stack": {"electron_barrier_ev": 1.553, "hole_barrier_ev": 2.179, "r2scan_gap_at_one_k_point_ev": 1.961}, "mean_of_all_stacks": {"electron_barrier_ev": 2.285, "hole_barrier_ev": 1.447, "percent_with_a_gap": 100.0}, "partly_crystallised": false, "strongest_bragg_peak_of_the_cations": 0.349, "closest_pair_across_without_hydrogen": {"atoms": "Se–O", "angstrom": 2.84}, "hydrogens_on_no_anion": 0, "oxygens_with_two_or_more_hydrogens": 0, "quench_ps": 15.3, "structure_from_learned_potential": {"lattice_angstrom": [[11.424, 0.0, 0.0], [-5.712, 9.894, 0.0], [0.0, 0.0, 24.04]], "sites_fractional": [["W", 0.1736, 0.6739, 0.0748], ["Se", 0.8396, 0.3415, 0.0087], ["Se", 0.8409, 0.3392, 0.1453], ["W", 0.3386, 0.0058, 0.0744], ["Se", 0.006, 0.6716, 0.0058], ["Se", 0.0095, 0.6763, 0.1451], ["W", 0.1717, 0.1723, 0.0741], ["Se", 0.8415, 0.8403, 0.0042], ["Se", 0.8409, 0.8405, 0.1436], ["W", 0.3399, 0.5071, 0.074], ["Se", 0.0061, 0.1742, 0.0049], ["Se", 0.0062, 0.1722, 0.144], ["W", 0.5068, 0.8403, 0.074], ["Se", 0.1725, 0.506, 0.0056], ["Se", 0.1745, 0.5072, 0.1439], ["W", 0.5072, 0.3413, 0.0753], ["Se", 0.1733, 0.0068, 0.0046], ["Se", 0.1731, 0.007, 0.1437], ["W", 0.6763, 0.6751, 0.074], ["Se", 0.3409, 0.3394, 0.0056], ["Se", 0.3381, 0.3404, 0.142], ["W", 0.8403, 0.0061, 0.0742], ["Se", 0.5075, 0.6731, 0.0048], ["Se", 0.5086, 0.6736, 0.1418], ["W", 0.673, 0.1728, 0.0763], ["Se", 0.3397, 0.8397, 0.005], ["Se", 0.3409, 0.8404, 0.1435], ["W", 0.8424, 0.5087, 0.0771], ["Se", 0.5084, 0.175, 0.0064], ["Se", 0.5032, 0.173, 0.1438], ["W", 0.0071, 0.8402, 0.0744], ["Se", 0.6761, 0.5058, 0.007], ["Se", 0.6736, 0.5094, 0.1448], ["W", 0.007, 0.3397, 0.0754], ["Se", 0.6735, 0.0085, 0.0057], ["Se", 0.6735, 0.0041, 0.1438], ["Lu", 0.663, 0.3582, 0.8842], ["O", 0.0826, 0.6944, 0.6996], ["O", 0.4642, 0.6942, 0.6241], ["O", 0.5171, 0.2748, 0.814], ["O", 0.654, 0.5907, 0.677], ["Lu", 0.8229, 0.0738, 0.412], ["O", 0.1455, 0.7507, 0.8101], ["O", 0.2266, 0.5979, 0.5566], ["O", 0.3346, 0.3173, 0.2716], ["O", 0.8039, 0.5702, 0.8755], ["Lu", 0.1667, 0.8246, 0.4984], ["Lu", 0.5102, 0.0357, 0.4146], ["O", 0.5776, 0.5382, 0.7924], ["Lu", 0.8726, 0.6347, 0.6775], ["Lu", 0.6575, 0.4093, 0.7529], ["Lu", 0.5368, 0.8942, 0.6944], ["O", 0.0179, 0.6081, 0.4804], ["O", 0.7748, 0.6288, 0.4267], ["Lu", 0.5129, 0.8637, 0.3055], ["Lu", 0.2963, 0.4221, 0.4558], ["Lu", 0.2795, 0.2106, 0.7105], ["O", 0.3398, 0.5256, 0.8715], ["Lu", 0.1405, 0.6554, 0.621], ["O", 0.5547, 0.423, 0.3312], ["O", 0.6672, 0.0286, 0.353], ["Lu", 0.9542, 0.6238, 0.3967], ["O", 0.9683, 0.6676, 0.595], ["O", 0.5286, 0.0068, 0.8311], ["Lu", 0.6222, 0.3856, 0.413], ["O", 0.6395, 0.8309, 0.5397], ["O", 0.8336, 0.2552, 0.563], ["Lu", 0.0934, 0.8629, 0.7554], ["O", 0.4843, 0.2307, 0.6973], ["O", 0.1099, 0.4959, 0.7906], ["O", 0.3608, 0.8567, 0.4704], ["O", 0.2241, 0.1973, 0.4333], ["O", 0.5855, 0.0425, 0.6099], ["O", 0.9025, 0.2908, 0.4005], ["Lu", 0.8435, 0.6054, 0.5207], ["Lu", 0.3143, 0.6942, 0.4125], ["O", 0.8121, 0.4498, 0.3525], ["O", 0.4894, 0.2282, 0.5757], ["Lu", 0.027, 0.0839, 0.8246], ["O", 0.7379, 0.2134, 0.8982], ["O", 0.2938, 0.3818, 0.7609], ["Lu", 0.6756, 0.7501, 0.6155], ["Lu", 0.5628, 0.4084, 0.6257], ["Lu", 0.9636, 0.5527, 0.8307], ["O", 0.7455, 0.4097, 0.6638], ["O", 0.9567, 0.8197, 0.5134], ["Lu", 0.1779, 0.8609, 0.3349], ["Lu", 0.3846, 0.042, 0.6312], ["Lu", 0.294, 0.486, 0.6043], ["O", 0.8465, 0.6128, 0.7646], ["O", 0.4201, 0.6432, 0.4783], ["O", 0.7811, 0.3561, 0.8001], ["O", 0.9809, 0.0335, 0.3673], ["O", 0.1055, 0.859, 0.4152], ["Lu", 0.7949, 0.0467, 0.5446], ["O", 0.5655, 0.2031, 0.3595], ["Lu", 0.8263, 0.8066, 0.3582], ["Lu", 0.3508, 0.2184, 0.5085], ["O", 0.5077, 0.3797, 0.9139], ["Lu", 0.7465, 0.245, 0.3155], ["O", 0.2549, 0.4063, 0.3585], ["Lu", 0.3902, 0.3661, 0.8476], ["Lu", 0.9568, 0.3832, 0.4849], ["O", 0.3864, 0.4026, 0.6574], ["O", 0.0724, 0.1355, 0.7367], ["Lu", 0.9089, 0.0159, 0.6834], ["O", 0.957, 0.8491, 0.6796], ["Lu", 0.4718, 0.2242, 0.2858], ["O", 0.9482, 0.7304, 0.3211], ["O", 0.1795, 0.2376, 0.8719], ["O", 0.9563, 0.3004, 0.2856], ["Lu", 0.7475, 0.5362, 0.2877], ["Lu", 0.1208, 0.3954, 0.8658], ["O", 0.9684, 0.2346, 0.8097], ["Lu", 0.6231, 0.6795, 0.4748], ["Lu", 0.0835, 0.3395, 0.7333], ["O", 0.7642, 0.3952, 0.4854], ["O", 0.7069, 0.8726, 0.6886], ["O", 0.9171, 0.2112, 0.6778], ["O", 0.9512, 0.1287, 0.4859], ["O", 0.2676, 0.0675, 0.3161], ["Lu", 0.7728, 0.6971, 0.8245], ["Lu", 0.0803, 0.4289, 0.3548], ["O", 0.2681, 0.8525, 0.5836], ["O", 0.6447, 0.0986, 0.731], ["O", 0.495, 0.1846, 0.4635], ["Lu", 0.4254, 0.7796, 0.5437], ["O", 0.797, 0.9772, 0.8471], ["O", 0.8923, 0.9667, 0.597], ["O", 0.6609, 0.5855, 0.5591], ["Lu", 0.4454, 0.0829, 0.7703], ["Lu", 0.7486, 0.2221, 0.6563], ["Lu", 0.753, 0.149, 0.8145], ["Lu", 0.036, 0.0023, 0.4599], ["O", 0.3581, 0.9171, 0.7056], ["Lu", 0.0473, 0.9108, 0.5959], ["Lu", 0.1883, 0.1876, 0.3469], ["O", 0.9584, 0.8756, 0.8104], ["O", 0.3957, 0.665, 0.2621], ["O", 0.2134, 0.0666, 0.6426], ["O", 0.4966, 0.4483, 0.4535], ["Lu", 0.4561, 0.5415, 0.315], ["O", 0.6784, 0.3388, 0.2555], ["O", 0.1479, 0.4804, 0.4409], ["O", 0.1809, 0.5129, 0.6722], ["O", 0.1911, 0.0211, 0.5222], ["O", 0.1337, 0.6369, 0.3568], ["O", 0.4364, 0.7234, 0.7462], ["O", 0.6707, 0.0706, 0.4748], ["O", 0.9834, 0.4436, 0.8973], ["O", 0.5388, 0.0556, 0.2629], ["Lu", 0.2331, 0.6813, 0.7513], ["O", 0.3716, 0.8782, 0.3555], ["O", 0.251, 0.0631, 0.7737], ["Lu", 0.4666, 0.5615, 0.7267], ["O", 0.4774, 0.7055, 0.3664], ["O", 0.7699, 0.8665, 0.4326], ["Lu", 0.6377, 0.2073, 0.5273], ["O", 0.6774, 0.6851, 0.3], ["O", 0.2848, 0.3539, 0.5392], ["H", 0.5583, 0.0685, 0.2236], ["H", 0.9778, 0.3041, 0.2468], ["H", 0.3687, 0.6481, 0.2237], ["H", 0.2933, 0.3031, 0.2353], ["H", 0.4951, 0.9724, 0.8675], ["H", 0.8333, 0.2875, 0.9031], ["H", 0.7689, 0.9722, 0.8853], ["H", 0.3953, 0.5976, 0.8964]]}, "structure_after_r2scan": {"lattice_angstrom": [[11.424, 0.0, 0.0], [-5.712, 9.894, 0.0], [0.0, 0.0, 24.04]], "sites_fractional": [["W", 0.1865, 0.731, 0.0731], ["Se", 0.8518, 0.3995, 0.0062], ["Se", 0.8559, 0.3988, 0.1449], ["W", 0.3529, 0.0641, 0.0734], ["Se", 0.0187, 0.7299, 0.0041], ["Se", 0.0229, 0.7337, 0.1439], ["W", 0.1884, 0.2333, 0.0731], ["Se", 0.8543, 0.898, 0.0041], ["Se", 0.8558, 0.8994, 0.1434], ["W", 0.3542, 0.5656, 0.0734], ["Se", 0.0207, 0.2328, 0.0036], ["Se", 0.0215, 0.2323, 0.1426], ["W", 0.5212, 0.8991, 0.0738], ["Se", 0.1871, 0.5642, 0.0036], ["Se", 0.1868, 0.5653, 0.1427], ["W", 0.5205, 0.3984, 0.0749], ["Se", 0.1876, 0.066, 0.0035], ["Se", 0.1876, 0.066, 0.1428], ["W", 0.6893, 0.7322, 0.0743], ["Se", 0.3569, 0.3994, 0.0037], ["Se", 0.3535, 0.4003, 0.1428], ["W", 0.8544, 0.065, 0.0736], ["Se", 0.5224, 0.7324, 0.0041], ["Se", 0.5231, 0.7338, 0.1423], ["W", 0.6876, 0.2318, 0.076], ["Se", 0.3542, 0.898, 0.0038], ["Se", 0.3523, 0.8968, 0.1426], ["W", 0.8545, 0.5659, 0.0756], ["Se", 0.5228, 0.2329, 0.0057], ["Se", 0.5167, 0.2288, 0.144], ["W", 0.0214, 0.8987, 0.0736], ["Se", 0.6872, 0.564, 0.0057], ["Se", 0.6874, 0.5653, 0.1451], ["W", 0.0203, 0.3991, 0.0736], ["Se", 0.6873, 0.0665, 0.005], ["Se", 0.6891, 0.0643, 0.1438], ["Lu", 0.6662, 0.3641, 0.883], ["O", 0.0858, 0.6852, 0.6971], ["O", 0.461, 0.6652, 0.6244], ["O", 0.5147, 0.2763, 0.8146], ["O", 0.6513, 0.5666, 0.6775], ["Lu", 0.8129, 0.0454, 0.4136], ["O", 0.133, 0.7525, 0.8073], ["O", 0.2242, 0.5794, 0.5537], ["O", 0.3288, 0.2903, 0.2687], ["O", 0.8048, 0.5773, 0.8715], ["Lu", 0.1652, 0.7998, 0.5025], ["Lu", 0.5032, 0.0115, 0.4161], ["O", 0.5764, 0.5385, 0.7897], ["Lu", 0.8747, 0.6126, 0.6745], ["Lu", 0.6525, 0.4026, 0.7513], ["Lu", 0.537, 0.8858, 0.6984], ["O", 0.0146, 0.5879, 0.4803], ["O", 0.7712, 0.6081, 0.4274], ["Lu", 0.5024, 0.8364, 0.3067], ["Lu", 0.2933, 0.3988, 0.4542], ["Lu", 0.2815, 0.2033, 0.7111], ["O", 0.3409, 0.5296, 0.8725], ["Lu", 0.1456, 0.6399, 0.62], ["O", 0.5463, 0.3977, 0.3312], ["O", 0.6582, 0.0044, 0.3535], ["Lu", 0.9485, 0.6001, 0.3968], ["O", 0.9801, 0.6614, 0.5908], ["O", 0.5339, 0.0182, 0.8409], ["Lu", 0.6163, 0.3619, 0.414], ["O", 0.6401, 0.8112, 0.5416], ["O", 0.8327, 0.237, 0.5629], ["Lu", 0.0983, 0.8662, 0.745], ["O", 0.4849, 0.2162, 0.699], ["O", 0.1066, 0.4927, 0.789], ["O", 0.3558, 0.8348, 0.4714], ["O", 0.2219, 0.1717, 0.4323], ["O", 0.5854, 0.0231, 0.6157], ["O", 0.8939, 0.2659, 0.4015], ["Lu", 0.8407, 0.5894, 0.5203], ["Lu", 0.3044, 0.6693, 0.4143], ["O", 0.8041, 0.4248, 0.3538], ["O", 0.482, 0.2036, 0.5768], ["Lu", 0.0374, 0.0856, 0.8236], ["O", 0.7479, 0.2263, 0.9019], ["O", 0.2961, 0.3783, 0.7591], ["Lu", 0.6768, 0.7324, 0.6185], ["Lu", 0.5618, 0.3908, 0.624], ["Lu", 0.9607, 0.5514, 0.8282], ["O", 0.7451, 0.3921, 0.6616], ["O", 0.9395, 0.8043, 0.5142], ["Lu", 0.1707, 0.836, 0.3358], ["Lu", 0.3806, 0.0225, 0.634], ["Lu", 0.2878, 0.4622, 0.6012], ["O", 0.8458, 0.6024, 0.7612], ["O", 0.4166, 0.6207, 0.4785], ["O", 0.7777, 0.3505, 0.8002], ["O", 0.9728, 0.0055, 0.3692], ["O", 0.1047, 0.8342, 0.4176], ["Lu", 0.7932, 0.0281, 0.5481], ["O", 0.5576, 0.1786, 0.3604], ["Lu", 0.8142, 0.7786, 0.3584], ["Lu", 0.3465, 0.1945, 0.5085], ["O", 0.5139, 0.3891, 0.9142], ["Lu", 0.7415, 0.2212, 0.3184], ["O", 0.2455, 0.3762, 0.3573], ["Lu", 0.395, 0.3734, 0.8467], ["Lu", 0.9516, 0.3652, 0.4859], ["O", 0.3833, 0.3822, 0.6541], ["O", 0.0787, 0.136, 0.7348], ["Lu", 0.8962, 0.9853, 0.6965], ["O", 0.9379, 0.8198, 0.6745], ["Lu", 0.4646, 0.1971, 0.2865], ["O", 0.9422, 0.7065, 0.3219], ["O", 0.1869, 0.2431, 0.8723], ["O", 0.9474, 0.2685, 0.287], ["Lu", 0.7394, 0.5094, 0.2888], ["Lu", 0.123, 0.3974, 0.8646], ["O", 0.973, 0.2308, 0.8109], ["Lu", 0.6184, 0.6571, 0.4768], ["Lu", 0.0816, 0.3309, 0.7319], ["O", 0.7598, 0.3761, 0.4861], ["O", 0.6901, 0.8374, 0.6956], ["O", 0.9046, 0.1859, 0.6841], ["O", 0.9413, 0.0911, 0.4867], ["O", 0.2599, 0.042, 0.3166], ["Lu", 0.7725, 0.6978, 0.8152], ["Lu", 0.0731, 0.4028, 0.3552], ["O", 0.287, 0.8351, 0.5853], ["O", 0.6421, 0.0832, 0.7375], ["O", 0.4931, 0.1646, 0.4643], ["Lu", 0.4268, 0.761, 0.5446], ["O", 0.8103, 0.98, 0.852], ["O", 0.8819, 0.9557, 0.606], ["O", 0.6604, 0.5648, 0.5608], ["Lu", 0.4437, 0.0778, 0.7756], ["Lu", 0.7432, 0.2026, 0.6604], ["Lu", 0.7578, 0.1499, 0.819], ["Lu", 0.0362, 0.9781, 0.4589], ["O", 0.3557, 0.9085, 0.7118], ["Lu", 0.0336, 0.8993, 0.5959], ["Lu", 0.178, 0.1596, 0.3463], ["O", 0.9397, 0.8852, 0.7846], ["O", 0.3909, 0.6395, 0.2595], ["O", 0.2015, 0.0292, 0.6519], ["O", 0.4929, 0.425, 0.4555], ["Lu", 0.4454, 0.5141, 0.3131], ["O", 0.6746, 0.3138, 0.2564], ["O", 0.142, 0.4549, 0.4406], ["O", 0.1734, 0.4886, 0.6675], ["O", 0.1876, 0.9964, 0.5249], ["O", 0.1262, 0.6104, 0.3563], ["O", 0.4277, 0.7108, 0.7479], ["O", 0.6632, 0.047, 0.4766], ["O", 0.991, 0.452, 0.8972], ["O", 0.5196, 0.026, 0.2628], ["Lu", 0.2312, 0.6834, 0.7538], ["O", 0.363, 0.8534, 0.3569], ["O", 0.2489, 0.0591, 0.778], ["Lu", 0.4635, 0.5555, 0.7214], ["O", 0.4578, 0.6727, 0.3647], ["O", 0.7405, 0.8336, 0.4274], ["Lu", 0.6351, 0.1877, 0.5286], ["O", 0.6676, 0.6584, 0.2997], ["O", 0.2727, 0.3255, 0.5366], ["H", 0.5462, 0.0399, 0.2242], ["H", 0.968, 0.2704, 0.2481], ["H", 0.3557, 0.6211, 0.2223], ["H", 0.2835, 0.275, 0.2334], ["H", 0.509, 0.0016, 0.8794], ["H", 0.8428, 0.302, 0.9062], ["H", 0.777, 0.9676, 0.8896], ["H", 0.3976, 0.6249, 0.8672]]}, "definitions": "The barrier for holes is the channel's valence edge less the insulator's, and that for electrons is the insulator's conduction edge less the channel's. By our own rule, the glass's valence edge passes over one filled level for every 20 anions, which in oxides usually puts it 0.2 to 0.7 eV under the highest, and with nitrogen can put it further. Its conduction edge passes over up to as many empty levels that are spread over fewer than ten atoms.", "run_times": ["r²SCAN and HSE06 on the channel in our DFT code, 2 runs (3 to 12 atoms): 24 to 45 s each on 16 vCPUs (AMD EPYC, Intel Xeon).", "melt, quench and vibrations of the glass with PET-MAD, 6 runs (100 atoms): 776 to 1,995 s each on 4 vCPUs (AMD EPYC, Intel Xeon).", "r²SCAN relaxation of the glass in our DFT code, 6 runs (100 atoms): 135 to 831 s each on 16 vCPUs (AMD EPYC).", "levels of the glass in our DFT code, once with HSE06 and twice with dielectric-dependent PBE0, 6 runs (100 atoms): 531 to 915 s each on 16 vCPUs (AMD EPYC, Intel Xeon).", "melt and quench of the film with PET-MAD, 16 runs (132 atoms): 751 to 2,851 s each on 4 vCPUs (AMD EPYC, Intel Xeon).", "relaxation of the sheet on the film with PET-MAD and D3, 16 runs (168 atoms): 379 to 707 s each on 4 vCPUs (AMD EPYC).", "r²SCAN+rVV10 relaxation of the stack in our DFT code, 16 runs (168 atoms): 121 to 255 s each on 16 vCPUs (AMD EPYC, Intel Xeon)."]}